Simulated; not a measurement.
{"formula": "CoGa4Al", "space_group": "I4/mcm", "property": "electric field gradients and quadrupole couplings", "method": {"name": "r²SCAN", "program": "dft", "known_error": "In our tests on 74 crystals, 83 quadrupole couplings of various elements lay typically 10% from the measured ones, and within 25% four times in five, though small ones can be far off."}, "notes": ["The gradients are for atoms at rest. Vzz is the tensor's principal value of largest size. A coupling is the size of eQVzz/h, for the isotope's tabulated quadrupole moment Q (Stone, IAEA, INDC(NDS)-0833, 2021).", "The remaining notes are on the crystal's structure and ground state.", "r²SCAN puts the magnetic metals Cr, Fe and Co too low in energy beside many of their compounds, so one that has been made can seem unstable, most of all where that element is among its competing phases."], "caution": "Some of these results are doubtful; see the notes after them.", "values": {"sites": {"Co": {"Vzz_1e21_V_per_m2": -0.59, "asymmetry": 0.0, "isotope": "59Co", "quadrupole_coupling_size_MHz": 6.01, "highest_NQR_line_MHz": 1.29}, "Ga": {"Vzz_1e21_V_per_m2": 5.29, "asymmetry": 0.74, "isotope": "69Ga", "quadrupole_coupling_size_MHz": 21.9, "highest_NQR_line_MHz": 11.9}, "Al": {"Vzz_1e21_V_per_m2": -4.99, "asymmetry": 0.0, "Vzz_axis": "along c (towards a neighbouring Co)", "isotope": "27Al", "quadrupole_coupling_size_MHz": 17.7, "highest_NQR_line_MHz": 5.3}}}, "structure": {"cell": {"a": 6.283, "c": 9.33}, "sites": [["Co", "4a", 0, 0, 0.25], ["Ga", "16l", 0.1554, 0.6554, 0.1441], ["Al", "4c", 0, 0, 0]], "relaxed_in": "r²SCAN", "starting_structure": "a calculated one from the Alexandria database"}, "ground_state": {"method": "r²SCAN", "program": "dft", "energy_above_hull_meV_per_atom": 36, "magnetic_order": "none"}, "notes_on_the_results": {"notes": ["By Löwdin's projections, Al's p orbital along the axis of Vzz holds 0.83 electrons, and the two across it 0.60 each on average. These counts move charge from anions to cations, so they compare only between sites with like neighbours, and to about 0.03 electron. In our tests such counts followed large changes of a gradient, but not always those of about 10%.", "At Co and Ga, a coarser mesh of k-points may change the gradient by up to a quarter, or by 0.04 × 10²¹ V/m² where it is small."]}, "run_times": {"this_property": ["r²SCAN single point with electric field gradients (12 atoms, 10×10×10 k-mesh): 12 s on 16 vCPUs (AMD EPYC).", "r²SCAN single point with electric field gradients (12 atoms, 8×8×8 k-mesh): 16 s on 4 vCPUs (AMD EPYC).", "r²SCAN single point (12 atoms, 8×8×8 k-mesh): 24 s on 4 vCPUs (AMD EPYC).", "Together these used 5.9 vCPU-minutes."]}}